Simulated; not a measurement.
{"property": "XPS core-level shifts at a defect", "host": "4H-SiC", "formula": "SiC", "space_group": "P6_3mc", "defect": "Ge on a site of Si next to N on a site of C", "symbol": "Ge_Si–N_C(+1)", "charge": 1, "series": ["Core-level shifts of Ge in 4H-SiC", "Core-level shifts of N in 4H-SiC", "Core-level shifts of the host's atoms around a guest on a site of Si next to N on a site of C in 4H-SiC"], "method": "Every value is calculated by DFT, and not measured, in the plane-wave PAW program VASP 6.6.1. The cell has 160 sites, on a lattice from r²SCAN in our DFT code, with one mean-value k-point, a cutoff of 410 eV, a finer grid for the density than usual and the PAW files C, Ge_d_GW, N and Si_GW. The start is the lowest state of this charge in an earlier search of many sites, shapes and spins, in r²SCAN and HSE06. Its relaxation is in the meta-GGA r²SCAN, as a closed shell. That state's bonds, charges and core levels are used to choose at most three atoms, within 5.5 Å of the defect. On that structure, r²SCAN, the screened hybrid HSE06 and the GGA PBEsol give each one's binding energy as the difference of two total energies (ΔSCF), without and with a whole core hole. Its electron leaves the cell, the valence electrons relax, and the atoms and the other core electrons are held. The hole has no spin, and there is no spin–orbit coupling. Such an energy holds a constant of the PAW file, so only its shift is given, from a reference in the same supercell. Our own code aligns each cell with the perfect one by its far atoms' core levels, and takes out the potential of a charged defect's images, as Kumagai and Oba's point charges (Phys. Rev. B 89, 195205) in the crystal's calculated static permittivity. Bader charges are from critic2, with the smooth valence density summed in the whole density's basins, so they can differ from all-electron ones. The warm-ups start from neutral atoms' density, which in a charged cell draws a harmless warning from VASP's mixer (BRMIX).", "definitions": "A positive shift is to a higher binding energy. It's that between two peaks of one sample, with one Fermi level, in the limit of few defects. A defect that moves the Fermi level also moves all the peaks together, which isn't counted. A charged defect's own potential is counted, with no screening by free carriers or by a nearby defect of the other sign. The initial-state part is from the Kohn–Sham core level in the ground state, and the screening part is the rest, which is negative where the electrons screen the hole better than at the reference. The final state is the one that an SCF with a closed shell reached, and there are no satellites, widths or intensities. Few atoms lie beside a dilute defect, so a shift doesn't show that its peak could be seen. A small v is a vacancy.", "lab_check": "This method missed its lab check, whose mark was a mean miss of 25%. On 36 shifts of a host's atom with one or two known bonds changed, r²SCAN's mean miss was 0.63 eV, or 56% of the measured shifts' mean size (59% in HSE06 and 52% in PBEsol). Of the 34 that were measured at 0.3 eV or more, it gave 33 the right sign and 1 almost no shift, but it gave the smaller shift of Si–H in silicon the wrong sign. All are lines of O, C, Si, Ge or As, so no metal's line was checked, and none was measured at a lone defect in a bulk crystal. They are of the same bond at a surface, at an interface or in a film, where its strain, screening and charge differ. Our shift was too large in 13 of the 14 where our defect was charged (mostly O–H), and too small in 15 of the 22 where it was neutral. On 6 shifts between two forms of a guest, mostly in heavily doped or implanted samples, r²SCAN's mean miss was 2.55 eV (89%), with every sign right. Most of that miss is from two shifts in SiO₂ between forms of opposite charge, which it made about 2.5 times too large.", "known_error": "In our tests in r²SCAN, a cell about twice as large moved 35 shifts at 16 charged defects by a mean 0.02 eV (1.5% of their mean size) and at most 0.08, and 12 shifts at 6 neutral ones by a mean 0.04 eV (6%) and at most 0.15, at a deep defect in silicon. A cutoff of 600 eV with harder PAW files for the light elements moved 20 shifts by a mean 0.01 eV (0.7%). Like atoms' core levels in the perfect cells differ by up to 0.04 eV, and mostly by under 0.01, so a shift of under 0.1 eV means little. Searching 61 defects again, with three times the random moves, found a lower state at 7 of their 183 stable charges (4%).", "lines": [{"line": "Ge 2p", "atom": "Ge1", "which": "the defect's own Ge", "neighbours_in_r²SCAN": "3 C at 1.93 Å and 1 N at 2.03 Å", "Bader_charge_in_r²SCAN_e": 1.57, "against": "the line of Ge_Si(0) in the same crystal", "shift_eV": {"r²SCAN": 1.01, "HSE06": 1.04, "PBEsol": 0.96}, "agreement_between_methods": "The three methods agree on the sign. They span 0.08 eV, or 8% of their mean size.", "parts_in_r²SCAN_eV": {"initial_state": 0.96, "screening": 0.05}, "alignment_and_images_included_in_r²SCAN_eV": 0.33, "reference_sites_in_r²SCAN": [{"neighbours": "4 C at 1.96 Å", "Bader_charge_e": 1.49}]}, {"line": "N 1s", "atom": "N2", "which": "the defect's own N", "neighbours_in_r²SCAN": "3 Si at 1.88 to 1.89 Å and 1 Ge at 2.03 Å", "Bader_charge_in_r²SCAN_e": -2.15, "against": "the line of N_C(+1) in the same crystal", "shift_eV": {"r²SCAN": -0.14, "HSE06": -0.13, "PBEsol": -0.12}, "agreement_between_methods": "The three methods agree on the sign. They span 0.02 eV, or 15% of their mean size.", "parts_in_r²SCAN_eV": {"initial_state": -0.05, "screening": -0.09}, "alignment_and_images_included_in_r²SCAN_eV": -0.02, "reference_sites_in_r²SCAN": [{"neighbours": "4 Si at 1.91 to 1.92 Å", "Bader_charge_e": -2.31}]}, {"line": "C 1s", "atom": "C6", "which": "the C whose bonds the defect changes most, or one of several such, which is on or near a site of its own, 1.9 Å from the nearest part of the defect", "neighbours_in_r²SCAN": "3 Si at 1.88 to 1.90 Å and 1 Ge at 1.93 Å", "Bader_charge_in_r²SCAN_e": -2.44, "against": "the line of C on the same kind of site in the perfect crystal", "shift_eV": {"r²SCAN": 0.59, "HSE06": 0.59, "PBEsol": 0.58}, "shift_from_the_mean_line_of_all_its_sites_eV": {"r²SCAN": 0.61, "HSE06": 0.62, "PBEsol": 0.6}, "agreement_between_methods": "The three methods agree on the sign. They span 0.01 eV, or 2% of their mean size.", "parts_in_r²SCAN_eV": {"initial_state": 0.67, "screening": -0.08}, "alignment_and_images_included_in_r²SCAN_eV": 0.3, "reference_sites_in_r²SCAN": [{"share": 0.5, "neighbours": "4 Si at 1.88 to 1.90 Å", "Bader_charge_e": -2.77, "shift_from_the_mean_eV": -0.03}, {"is_this_atom's": true, "share": 0.5, "neighbours": "4 Si at 1.89 Å", "Bader_charge_e": -2.77, "shift_from_the_mean_eV": 0.03}]}], "structure_in_r²SCAN": {"shape": "One Ge lies on a 4-fold site of Si, with 3 C at 1.93 Å and 1 N at 2.03 Å. One N lies on a 4-fold site of C, with 3 Si at 1.88 to 1.89 Å and 1 Ge at 2.03 Å. Those two atoms are 2.03 Å apart. The site of Si that holds Ge is of kind 2 of 2, which has 4 C at 1.89 to 1.90 Å in the perfect crystal. The site of C that holds N is of kind 1 of 2, which has 4 Si at 1.88 to 1.90 Å in the perfect crystal.", "largest_force_eV_per_Å": 0.01, "triplet_above_the_closed_shell_at_this_structure_and_k_point_eV": 3.04, "nearest_and_most_shifted_atoms": {"columns": "atom, x, y and z (Å from the defect's middle), Bader charge (e), and initial-state shift (eV; C 1s, Ge 2p, N 1s and Si 2p) from its own site in the perfect crystal, or for one of the defect's own atoms from its reference", "rows": ["Ge1 -0.001 0.000 -1.014 +1.57 +0.96", "N2 0.001 0.000 1.015 -2.15 -0.05", "Si3 -1.558 -0.899 1.574 +2.82 +0.99", "Si4 0.001 1.800 1.574 +2.82 +1.00", "Si5 1.560 -0.900 1.574 +2.81 +1.00", "C6 1.595 -0.919 -1.606 -2.44 +0.67", "C7 0.000 1.841 -1.606 -2.44 +0.67", "C8 -1.596 -0.921 -1.606 -2.44 +0.68", "C9 1.532 -0.883 3.438 -2.77 +0.44", "C10 -1.531 -0.883 3.438 -2.77 +0.44", "C11 0.000 1.769 3.438 -2.77 +0.44", "C12 -3.056 0.004 0.927 -2.76 +0.50", "C13 -1.524 -2.649 0.927 -2.76 +0.50", "C14 1.533 2.646 0.926 -2.76 +0.50", "C15 3.058 0.004 0.927 -2.76 +0.50", "C16 -1.531 2.647 0.926 -2.76 +0.51", "C17 1.527 -2.650 0.927 -2.76 +0.51"]}, "references": {"Ge_Si(0)": "One Ge lies on a 4-fold site of Si, with 4 C at 1.96 Å. The site of Si that holds Ge is of kind 2 of 2, which has 4 C at 1.89 to 1.90 Å in the perfect crystal.", "N_C(+1)": "One N lies on a 4-fold site of C, with 4 Si at 1.91 to 1.92 Å. The site of C that holds N is of kind 1 of 2, which has 4 Si at 1.88 to 1.90 Å in the perfect crystal."}, "primitive_cell_Å": ["3.0779 0.0000 0.0000", "-1.5390 2.6655 0.0000", "0.0000 0.0000 10.0772"], "supercell_matrix": [[0, 4, 0], [2, -1, -1], [-5, -2, 0]], "nearest_image_Å": 12.3}, "run_times": ["r²SCAN relaxation in VASP, with core levels and a triplet's single point, 3 runs (160 atoms): 434 to 490 s each on 16 vCPUs (AMD EPYC, Intel Xeon).", "r²SCAN relaxation of the perfect cell in VASP, with core levels (160 atoms): 178 s on 16 vCPUs (AMD EPYC).", "r²SCAN single point in VASP, and its Bader charges in critic2, 4 runs (160 atoms): 280 to 607 s each on 16 vCPUs (AMD EPYC, Intel Xeon).", "r²SCAN single points without a core hole and with each, in VASP, from a semilocal warm-up, 4 runs (160 atoms): 279 to 649 s each on 16 vCPUs (AMD EPYC, Intel Xeon).", "HSE06 single point without a core hole, in VASP, from a semilocal warm-up, 4 runs (160 atoms): 427 to 742 s each on 16 vCPUs (AMD EPYC).", "HSE06 single point with a core hole, in VASP, from a semilocal warm-up, 7 runs (160 atoms): 405 to 735 s each on 16 vCPUs (AMD EPYC, Intel Xeon).", "PBEsol single points without a core hole and with each, in VASP, from a semilocal warm-up, 4 runs (160 atoms): 99 to 373 s each on 16 vCPUs (AMD EPYC, Intel Xeon).", "PBEsol single point without a core hole, in VASP, from a semilocal warm-up (160 atoms): 79 s on 16 vCPUs (AMD EPYC)."]}